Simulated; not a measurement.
{"formula": "Mg2AuGaSe4", "space_group": "I-42m", "property": "Seebeck coefficient against doping and temperature", "of": {"carriers": "electrons"}, "method": {"name": "Boltzmann equation at a constant relaxation time, on HSE06's bands with spin–orbit coupling, as our own script fitted them to its levels and r²SCAN's", "program": "The DFT code and BoltzTraP2 26.3.1", "known_error": "In our only tests with gaps over 1 eV in r²SCAN, on three oxides and TiCoSb, whose gaps reach 2.2 eV, it fell short of all 14 measured coefficients, typically by a third."}, "notes": ["BoltzTraP2 interpolated the bands from 172 k-points that symmetry leaves distinct, and misses further points near the edges by about 2 meV.", "Each mass is that of one parabolic band with as many electrons and the same conductivity or Seebeck coefficient.", "The values without an axis are for grains of all orientations side by side.", "While one sign of carrier conducts, the coefficient depends on how the relaxation time changes with energy, and not on its length. The second set of values has scattering in proportion to the density of states, which in doped crystals missed measurements by more, nearly always falling short, and sometimes had the wrong sign.", "The highest power factor is sought among the dopings of 10¹⁷ to 10²¹ per cm³ that give the coefficient the carriers' own sign, and leave the Fermi level within 0.5 eV of the gap.", "Doping only moves the Fermi level in the static crystal's bands, which is crude at 10²¹ per cm³. Phonon drag and polarons are left out, and whether the crystal can be so doped or so heated isn't calculated.", "The remaining notes are on the crystal's structure and ground state.", "The gap in r²SCAN+rVV10 is typically 20 to 30% too narrow, by our tests."], "caution": "Some of these results are doubtful; see the notes after them.", "structure": {"cell": {"a": 5.939, "c": 11.346}, "sites": [["Mg", "4d", 0, 0.5, 0.25], ["Au", "2a", 0, 0, 0], ["Ga", "2b", 0, 0, 0.5], ["Se", "8i", 0.2343, 0.2343, 0.3778]], "relaxed_in": "r²SCAN+rVV10", "starting_structure": "a calculated one from the Alexandria database"}, "values": {"net_doping_per_cm3": [1e+18, 1e+19, 1e+20, 1e+21], "seebeck_coefficient_microvolt_per_K": {"300 K": [-257, -96, -25, null], "600 K": [-347, -164, -50, null], "900 K": [-402, -213, -75, null]}, "seebeck_coefficient_with_scattering_by_density_of_states_microvolt_per_K": {"300 K": [-208, -62, -8, null], "600 K": [-293, -117, -17, null], "900 K": [-344, -158, -28, null]}, "seebeck_coefficient_by_axis_microvolt_per_K": {"a": {"300 K": [-257, -96, -25, null], "600 K": [-347, -164, -50, null], "900 K": [-402, -213, -75, null]}, "c": {"300 K": [-257, -96, -25, null], "600 K": [-347, -165, -51, null], "900 K": [-402, -213, -76, null]}}, "conductivity_over_relaxation_time_1e18_per_ohm_m_s": {"300 K": [0.17, 1.6, 12, null], "600 K": [0.16, 1.6, 12, null], "900 K": [0.15, 1.5, 12, null]}, "conductivity_over_relaxation_time_by_axis_1e18_per_ohm_m_s": {"a": {"300 K": [0.18, 1.7, 13, null], "600 K": [0.17, 1.6, 13, null], "900 K": [0.16, 1.5, 12, null]}, "c": {"300 K": [0.16, 1.5, 11, null], "600 K": [0.15, 1.4, 11, null], "900 K": [0.14, 1.4, 11, null]}}, "fermi_level_above_the_conduction_band_bottom_eV": {"300 K": [0.0, 0.1, 0.42, null], "600 K": [-0.07, 0.08, 0.41, null], "900 K": [-0.17, 0.04, 0.4, null]}, "conductivity_mass_in_electron_masses": {"300 K": [0.16, 0.17, 0.23, null], "600 K": [0.17, 0.18, 0.23, null], "900 K": [0.18, 0.19, 0.24, null]}, "seebeck_mass_in_electron_masses": {"300 K": [0.15, 0.16, 0.18, null], "600 K": [0.16, 0.16, 0.18, null], "900 K": [0.16, 0.17, 0.19, null]}, "highest_power_factor_over_relaxation_time_1e10_W_per_m_K2_s": {"300 K": 1.6, "600 K": 4.3, "900 K": 7.7}, "doping_at_that_power_factor_per_cm3": {"300 K": 6e+18, "600 K": 2e+19, "900 K": 3e+19}, "seebeck_coefficient_at_that_power_factor_microvolt_per_K": {"300 K": -129, "600 K": -136, "900 K": -137}, "gap_of_these_bands_eV": 1.85}, "ground_state": {"method": "r²SCAN+rVV10", "program": "dft", "energy_above_hull_meV_per_atom": 77, "magnetic_order": "none"}, "notes_on_the_results": {"notes": ["The bands are r²SCAN's, corrected by a fit to HSE06's own levels at 39 k-points. Near the edges the fit misses a point that is left out of it by about 5 meV, on average.", "The bands have a gap of 1.85 eV, against a gap of 1.33 eV in r²SCAN with spin–orbit coupling.", "Within 0.3 eV of their bottom, the conduction bands have minima at Γ (one valley).", "A null Seebeck coefficient at one doping is where the Fermi level would lie over 0.5 eV beyond the gap, which wasn't calculated."]}, "run_times": {"this_property": ["r²SCAN single point, 2 runs (8 atoms): 16 s (75 k-points) and 20 s (200 k-points) on 4 vCPUs (AMD EPYC).", "r²SCAN single point with band energies, 2 runs (8 atoms, 75 k-points): 14 s (bands at 10 k-points) and 21 s (bands at 49 k-points) on 4 vCPUs (AMD EPYC).", "r²SCAN+SOC single point with band energies, 4 runs (8 atoms, 75 k-points): from 12 s (bands at 16 k-points) to 46 s (bands at 126 k-points) on 16 vCPUs, summing to 2.0 min.", "r²SCAN+SOC single point with band energies, 3 runs (8 atoms, 75 k-points): from 38 s (bands at 5 k-points) to 47 s (bands at 10 k-points) on 4 vCPUs (Intel Xeon), summing to 2.1 min.", "Gaussian-process model of a hybrid's correction to the bands, 3 runs: 1 s each on 4 vCPUs (AMD EPYC), summing to 3 s.", "HSE06+SOC single point with band energies, 2 runs (8 atoms, 16 k-points, light settings): 2.5 min (bands at 15 k-points) and 2.7 min (bands at 19 k-points) on 16 vCPUs (Intel Xeon).", "BoltzTraP2, band interpolation and Boltzmann transport (8 atoms, 10 bands, 172 irreducible k-points): 7 s on 4 vCPUs (AMD EPYC).", "BoltzTraP2, band interpolation and search for valleys (8 atoms, 10 bands, 172 irreducible k-points): 7 s on 4 vCPUs (AMD EPYC).", "Together these used 2.2 vCPU-hours."]}}